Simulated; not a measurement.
{"formula": "Sc6Zn2Ga", "space_group": "Immm", "property": "optical response and colour of a metal", "method": {"name": "r²SCAN", "program": "dft", "known_error": "In our tests on 21 metals, its reflectance near 633 nm missed the measured one by 4 percentage points in the median, but by 19 to 28 in copper, TiN and AuAl₂, and in an earlier test by 38 in VN."}, "notes": ["The spectrum is that of independent particles, without local fields or spin–orbit coupling. The free electrons' damping isn't calculated, but taken as 0.1 eV. The transitions between bands are smeared by 0.1 eV, and their lifetimes, which would smooth peaks and dips, are left out.", "A reflectance is a flat surface's at normal incidence, and the colour is that of its mirror reflection in daylight. They and ε are means over polarisations. The film is free-standing and has that mean ε, and the sunlight is AM1.5G. The sphere is far smaller than the wavelength, and a value for a range is a mean over photon energy.", "The lowest plasmon is taken as the first energy at which ε₁ rises through zero with an ε₂ under 2, or under 5 if that zero is sharp. The strongest peak of energy loss can lie far higher. Over 8 eV ε₁ often grazes zero, so the plasmon can be many eV wide, and another zero could have counted. Its energy hasn't been tested against measurement."], "values": {"unscreened_plasma_energy_of_free_electrons_eV": 1.57, "least_unscreened_plasma_energy_over_polarisations_eV": 1.34, "polarisation_of_plasmon_and_onset": "along b", "lowest_plasmon_eV": 13.37, "interband_onset_eV": null, "reflectance_percent": {"450 nm": 49, "550 nm": 54, "633 nm": 57, "650 nm": 58}, "permittivity_at_633_nm": {"ε1": -5.0, "ε2": 16}, "interband_ε2": {"0.5 eV": 70, "0.75 eV": 46, "1 eV": 39, "1.25 eV": 31, "1.5 eV": 27, "2 eV": 15, "3 eV": 8.3, "5 eV": 6.6}, "plasmonic_quality_−ε1/ε2_at_633_nm": 0.32, "colour_CIELAB": {"L*": 78, "a*": 0, "b*": 5, "C*": 5}, "sunlight_absorbed_by_an_opaque_piece_percent": 42, "daylight_through_a_10_nm_film_percent": 31, "width_of_hyperbolic_range_eV": 0.0, "absorption_of_a_small_sphere_in_water_um2_per_um3": {"400 to 700 nm": 23, "700 to 1350 nm": 5.2}, "mean_interband_ε2_from_800_to_2500_nm": 40}, "structure": {"cell": {"a": 8.952, "b": 9.262, "c": 9.158}, "sites": [["Sc", "8l", 0, 0.1791, 0.2181], ["Sc", "8m", 0.3213, 0, 0.2681], ["Sc", "8n", 0.3018, 0.2452, 0], ["Zn", "4e", 0.1398, 0, 0], ["Zn", "4g", 0, 0.3698, 0], ["Ga", "2b", 0, 0.5, 0.5], ["Ga", "2c", 0.5, 0.5, 0]], "relaxed_in": "r²SCAN", "starting_structure": "a calculated one from the Alexandria database"}, "ground_state": {"method": "r²SCAN", "program": "dft", "energy_above_hull_meV_per_atom": 65, "magnetic_order": "none"}, "notes_on_the_results": {"notes": ["The free electrons' plasma energy is 1.57 eV (1.6 along a, 1.7 along b and 1.3 along c). The plasmon is given for light polarised along b, where the crystal conducts best. That polarisation's ε₁ first rises through zero at 3.90 eV, but with an ε₂ of 6.5 that is too damped to count as a plasmon. The lowest zero that is sharp, or has little loss, is the plasmon at 13.37 eV.", "For light polarised along b, the ε₂ of the transitions between bands is already over 1 at 0.3 eV, the lowest energy that is looked at, so no onset is given. A clear window, in which it stays under 1 just above the plasmon, is looked for only where the plasmon lies under 5 eV.", "At 633 nm, depending on the polarisation, it reflects 57% along a, 61% along b and 53% along c, a contrast of 8 points.", "The absorption of a small sphere of it in water has no strong, clear peak between 0.5 and 5 eV, but rises to 64 μm² per μm³ by 5 eV. The sphere's plasmon needs ε₁ near −3.5 and a small ε₂.", "From 4.35 eV to 5.24 eV, ε₁ is negative for one polarisation and positive for another, and that is the widest of several such stretches. But to count as hyperbolic it has to be larger in size than ε₂ in both, and no such range is 0.05 eV wide. Within that stretch it comes nearest at 4.96 eV, where ε is 0.77 + 6.3i along a, −0.81 + 6.5i along b and −0.57 + 7.0i along c."]}, "run_times": {"this_property": ["r²SCAN single point with independent-particle optics (18 atoms, 192 k-points, 48-point k-mesh for the optics, 273 bands, k·p interpolation between the k-points): 2.0 min on 16 vCPUs (Intel Xeon)."]}}